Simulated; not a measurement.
{"formula": "AgCu2AsS4", "space_group": "I-42m", "property": "spin–orbit splittings at the band edges", "method": {"name": "r²SCAN with spin–orbit coupling", "program": "dft", "known_error": "In our tests on 11 semiconductors with no atom heavier than tellurium, r²SCAN's split-off energies were typically 5% under the measured ones (in Carrier and Wei, arXiv:cond-mat/0403409), while its gaps are usually too narrow, and its spin splittings have had only one test against measurement (Sakano et al., arXiv:1205.3005)."}, "notes": ["The bands, and so the gap, were made self-consistent with spin–orbit coupling, with no atom moved.", "The remaining notes are on the crystal's structure and ground state.", "r²SCAN puts Cu's and Ag's filled d levels too high, so such a compound's gap is typically 0.6 to 1.1 eV too narrow, and can close."], "caution": "Some of these results are doubtful; see the notes after them.", "values": {"r²SCAN_gap_without_the_coupling_eV": 0.41, "r²SCAN_gap_with_the_coupling_eV": 0.4, "valence_top_at": "Γ", "conduction_bottom_at": "Γ", "valence_spin_splitting_meV": 4, "valence_spin_splitting_coefficient_α_eV_Å": 0.15, "conduction_spin_splitting_meV": 0, "conduction_spin_splitting_coefficient_α_eV_Å": "under 0.05"}, "structure": {"cell": {"a": 5.531, "c": 10.167}, "sites": [["Ag", "2a", 0, 0, 0], ["Cu", "4d", 0, 0.5, 0.25], ["As", "2b", 0, 0, 0.5], ["S", "8i", 0.2264, 0.2264, 0.3661]], "relaxed_in": "r²SCAN", "starting_structure": "a calculated one from the Alexandria database"}, "ground_state": {"method": "r²SCAN", "program": "dft", "energy_above_hull_meV_per_atom": 21, "magnetic_order": "none"}, "notes_on_the_results": {"notes": ["r²SCAN's gap with the coupling, 0.40 eV, is well under HSE06's with spin–orbit coupling, 1.20, which can make the spin splittings many times too large.", "Without the coupling, the valence edge at Γ has three levels within 122 meV. With it, the second pair of levels there lies 117 meV lower than the first, and the third 146 meV lower. The closest fit to one threefold level has a split-off energy of 53 meV. That doesn't count as a value, since unrelated levels can fit an energy so far under their spread by chance.", "Without the coupling, the conduction edge isn't a threefold level that lies clear of the other bands, so it gets no split-off energy.", "Spins at the valence edge: the band's two branches lie 3.5 meV apart. The edge lies 0.012 Å⁻¹ from Γ, where time reversal makes them meet, and under 1 meV higher than the band there. Near Γ they part by 2αk, with a linear coefficient α of 0.15 eV Å across [0 0 1] and next to nothing along it. The spins turn the opposite way to k as k goes round the point, in Dresselhaus's pattern. Their component along any one axis makes up at most 50% of their squared length, with each direction of k weighted by its splitting squared.", "Spins at the conduction edge: the band's two branches lie within 1 meV of each other. Near Γ they have no splitting that is linear in k, or one with a coefficient under 0.05 eV Å."]}, "run_times": {"this_property": ["r²SCAN+SOC single point with band energies (8 atoms, 5×5×5 k-mesh, with a search for the band edges): 72 s on 16 vCPUs (AMD EPYC)."]}}